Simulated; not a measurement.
{"series": "on α-cristobalite SiO₂(101) with 4.9 single silanols per nm²: first MgCp₂ binds at O–H and loses Cp as CpH; then H₂O replaces the grafted group's Cp with OH, releasing CpH; and in this step TiL₄ binds at the grafted group's O–H and loses L as HL", "what_changes": "the ligand L", "about": "These values are gathered from the members' own records, and the series may have further members that aren't given here. A pair of members is compared in the methods that have both. The methods disagree on it if two put it in opposite orders, each by more than any stated margin, and it's otherwise too close to tell if one is within that margin. Signs are counted likewise. A percentage is null where the mean size is within the margin. Agreement between methods doesn't show that they're right.", "quantities": [{"quantity": "the barrier from the lowest earlier minimum on the surface to the saddle, in eV", "methods_and_checks": [{"for": ["Cl"], "about": "Plane-wave PAW DFT on slabs in VASP 6.6.1, with no zero-point terms. A learned potential proposed the structures, r²SCAN+rVV10 converged them, and any other method is a single point on those. This sort of step missed our check against measurements. Against 4 measured apparent activation energies, of silanes with silica's OH and of water with Al–CH₃, with zero-point terms added, r²SCAN+rVV10 was off by 0.27 eV on average (31% of their mean size), and too low in 2. On the same structures the error was 0.26 eV (30%) in HSE06-D3(BJ), 0.28 eV (33%) in rev-vdW-DF2, 0.48 eV (56%) in RPBE. Of 5 differences over 0.3 eV between those cases, r²SCAN+rVV10 had the right sign in 3, and was off by 0.45 eV (55%) on average. One reference was measured in supercritical CO₂, and one is our slope through two measured rates. No barrier of a metal precursor, or on a nitride, was checked. As a rough test of energies, one molecule's ligand exchanges in r²SCAN+rVV10 released this share of a whole cycle's measured heat, which includes the film's condensation: 72% for Al₂O₃. These checks, and any counts of repeated searches, are from calculations in our DFT code, another code. On our DFT code's structures for 81 cases, VASP's barriers and energies differed from that code's by a mean 0.016 eV in r²SCAN+rVV10 (1.4% of their mean size), by 0.009 eV or less in HSE06-D3(BJ) and RPBE (under 1%), and by 0.031 eV in rev-vdW-DF2 (3%). In the 38 quickest of 64 cases that were repeated whole, r²SCAN+rVV10's values differed by a median 0.013 eV (1%). But three of those searches ended with another path or site, and had values up to fourfold, or 1.5 eV, apart. RPBE has no dispersion term, so can put a state that dispersion binds, as it does a large adsorbed molecule, far too high. The methods' agreement is therefore also counted without it."}, {"for": ["OMe (monomer)"], "about": "Plane-wave PAW DFT on slabs in VASP 6.6.1, with no zero-point terms. A learned potential proposed the structures, r²SCAN+rVV10 converged them, and any other method is a single point on those. This sort of step missed our check against measurements. Against 4 measured apparent activation energies, of silanes with silica's OH and of water with Al–CH₃, with zero-point terms added, r²SCAN+rVV10 was off by 0.27 eV on average (31% of their mean size), and too low in 2. On the same structures the error was 0.26 eV (30%) in HSE06-D3(BJ), 0.28 eV (33%) in rev-vdW-DF2, 0.48 eV (56%) in RPBE. Of 5 differences over 0.3 eV between those cases, r²SCAN+rVV10 had the right sign in 3, and was off by 0.45 eV (55%) on average. One reference was measured in supercritical CO₂, and one is our slope through two measured rates. No barrier of a metal precursor, or on a nitride, was checked. As a rough test of energies, one molecule's ligand exchanges in r²SCAN+rVV10 released this share of a whole cycle's measured heat, which includes the film's condensation: 72% for Al₂O₃. These checks, and any counts of repeated searches, are from calculations in our DFT code, another code. On our DFT code's structures for 81 cases, VASP's barriers and energies differed from that code's by a mean 0.016 eV in r²SCAN+rVV10 (1.4% of their mean size), by 0.009 eV or less in HSE06-D3(BJ) and RPBE (under 1%), and by 0.031 eV in rev-vdW-DF2 (3%). In the 38 quickest of 64 cases that were repeated whole, r²SCAN+rVV10's values differed by a median 0.013 eV (1%). But three of those searches ended with another path or site, and had values up to fourfold, or 1.5 eV, apart. RPBE has no dispersion term, so can put a state that dispersion binds, as it does a large adsorbed molecule, far too high. The methods' agreement is therefore also counted without it. A value “on a cluster” is a hybrid's on the slab, corrected to the named method on a cluster that is cut from it, and so isn't independent of that hybrid's."}], "agreement": {"margin": 0.03, "all methods but RPBE and ωB97M-V on a cluster": {"on_each_pair's_order": {"agree": 0, "disagree": 0, "too_close_to_tell": 1}}, "all methods": {"on_each_pair's_order": {"agree": 0, "disagree": 0, "too_close_to_tell": 1}}, "HSE06-D3(BJ) against r²SCAN+rVV10": {"on_each_pair's_order": {"agree": 0, "disagree": 0, "too_close_to_tell": 1}, "mean_difference": 0.005, "mean_absolute_difference_as_percent_of_the_mean_size": 1.9}, "rev-vdW-DF2 against r²SCAN+rVV10": {"on_each_pair's_order": {"agree": 0, "disagree": 0, "too_close_to_tell": 1}, "mean_difference": -0.095, "mean_absolute_difference_as_percent_of_the_mean_size": 11.9}, "RPBE against r²SCAN+rVV10": {"on_each_pair's_order": {"agree": 0, "disagree": 0, "too_close_to_tell": 1}, "mean_difference": -0.205, "mean_absolute_difference_as_percent_of_the_mean_size": 25.6}}}, {"quantity": "the largest rise on the whole way from the reactants to the products, any desorption included, in eV", "methods_and_checks": [{"for": ["Cl"], "about": "Plane-wave PAW DFT on slabs in VASP 6.6.1, with no zero-point terms. A learned potential proposed the structures, r²SCAN+rVV10 converged them, and any other method is a single point on those. This sort of step missed our check against measurements. Against 4 measured apparent activation energies, of silanes with silica's OH and of water with Al–CH₃, with zero-point terms added, r²SCAN+rVV10 was off by 0.27 eV on average (31% of their mean size), and too low in 2. On the same structures the error was 0.26 eV (30%) in HSE06-D3(BJ), 0.28 eV (33%) in rev-vdW-DF2, 0.48 eV (56%) in RPBE. Of 5 differences over 0.3 eV between those cases, r²SCAN+rVV10 had the right sign in 3, and was off by 0.45 eV (55%) on average. One reference was measured in supercritical CO₂, and one is our slope through two measured rates. No barrier of a metal precursor, or on a nitride, was checked. As a rough test of energies, one molecule's ligand exchanges in r²SCAN+rVV10 released this share of a whole cycle's measured heat, which includes the film's condensation: 72% for Al₂O₃. These checks, and any counts of repeated searches, are from calculations in our DFT code, another code. On our DFT code's structures for 81 cases, VASP's barriers and energies differed from that code's by a mean 0.016 eV in r²SCAN+rVV10 (1.4% of their mean size), by 0.009 eV or less in HSE06-D3(BJ) and RPBE (under 1%), and by 0.031 eV in rev-vdW-DF2 (3%). In the 38 quickest of 64 cases that were repeated whole, r²SCAN+rVV10's values differed by a median 0.013 eV (1%). But three of those searches ended with another path or site, and had values up to fourfold, or 1.5 eV, apart. RPBE has no dispersion term, so can put a state that dispersion binds, as it does a large adsorbed molecule, far too high. The methods' agreement is therefore also counted without it."}, {"for": ["OMe (monomer)"], "about": "Plane-wave PAW DFT on slabs in VASP 6.6.1, with no zero-point terms. A learned potential proposed the structures, r²SCAN+rVV10 converged them, and any other method is a single point on those. This sort of step missed our check against measurements. Against 4 measured apparent activation energies, of silanes with silica's OH and of water with Al–CH₃, with zero-point terms added, r²SCAN+rVV10 was off by 0.27 eV on average (31% of their mean size), and too low in 2. On the same structures the error was 0.26 eV (30%) in HSE06-D3(BJ), 0.28 eV (33%) in rev-vdW-DF2, 0.48 eV (56%) in RPBE. Of 5 differences over 0.3 eV between those cases, r²SCAN+rVV10 had the right sign in 3, and was off by 0.45 eV (55%) on average. One reference was measured in supercritical CO₂, and one is our slope through two measured rates. No barrier of a metal precursor, or on a nitride, was checked. As a rough test of energies, one molecule's ligand exchanges in r²SCAN+rVV10 released this share of a whole cycle's measured heat, which includes the film's condensation: 72% for Al₂O₃. These checks, and any counts of repeated searches, are from calculations in our DFT code, another code. On our DFT code's structures for 81 cases, VASP's barriers and energies differed from that code's by a mean 0.016 eV in r²SCAN+rVV10 (1.4% of their mean size), by 0.009 eV or less in HSE06-D3(BJ) and RPBE (under 1%), and by 0.031 eV in rev-vdW-DF2 (3%). In the 38 quickest of 64 cases that were repeated whole, r²SCAN+rVV10's values differed by a median 0.013 eV (1%). But three of those searches ended with another path or site, and had values up to fourfold, or 1.5 eV, apart. RPBE has no dispersion term, so can put a state that dispersion binds, as it does a large adsorbed molecule, far too high. The methods' agreement is therefore also counted without it. A value “on a cluster” is a hybrid's on the slab, corrected to the named method on a cluster that is cut from it, and so isn't independent of that hybrid's."}], "agreement": {"margin": 0.03, "all methods but RPBE and ωB97M-V on a cluster": {"on_each_pair's_order": {"agree": 1, "disagree": 0}}, "all methods": {"on_each_pair's_order": {"agree": 1, "disagree": 0}}, "HSE06-D3(BJ) against r²SCAN+rVV10": {"on_each_pair's_order": {"agree": 1, "disagree": 0}, "mean_difference": -0.12, "mean_absolute_difference_as_percent_of_the_mean_size": 10.9}, "rev-vdW-DF2 against r²SCAN+rVV10": {"on_each_pair's_order": {"agree": 1, "disagree": 0}, "mean_difference": -0.165, "mean_absolute_difference_as_percent_of_the_mean_size": 14.9}, "RPBE against r²SCAN+rVV10": {"on_each_pair's_order": {"agree": 1, "disagree": 0}, "mean_difference": -0.51, "mean_absolute_difference_as_percent_of_the_mean_size": 46.2}}}, {"quantity": "the saddle's energy from the gas, in eV"}, {"quantity": "the adsorption energy, in eV"}, {"quantity": "the reaction energy, in eV"}]}